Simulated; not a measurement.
{"formula": "AcAl2CrO6", "space_group": "C2/c", "property": "magnetocrystalline anisotropy and orbital moments", "method": {"name": "r²SCAN with spin–orbit coupling, in the projected form, by second variation", "program": "dft", "known_error": "On insulators with first-row d³ or high-spin d⁵ ions in our tests, it missed the measured anisotropy by up to 0.35 meV per magnetic atom. On eight of those in the DFT code, second variation missed by up to 0.13 meV, which was half of that crystal's measured value, and gave the wrong sign for one with a tiny anisotropy. r²SCAN has no unique form for spins that can tilt. On 60 random magnets with small cells, in the DFT code but with older PAW data and coarser k-meshes, the spin–orbit part in its multicollinear form, which we trust less, differed from the projected form's by a median of 21%, and had the other sign for 6. In the projected form, second variation came within 10% of self-consistent runs for 56 of the 58 of those that had both."}, "notes": ["These values belong to the calculated collinear order, which may well not be the real one, and another order would have others.", "The anisotropy is for 0 K, and includes the dipolar energy. We haven't tested the orbital moments against measurements.", "The remaining notes are on the crystal's structure and ground state.", "In our tests on oxides, the gap in r²SCAN with a U missed measured ones by 0.5 eV on average, and was about as often too wide as too narrow.", "r²SCAN+U can choose the wrong magnetic order, or give one to a crystal that really has none."], "caution": "Some of these results are doubtful; see the notes after them.", "values": {"anisotropy_constant_MJ_per_m3": 0.053, "anisotropy_energy_meV_per_magnetic_atom": 0.041, "easy_axis": "[−0.03 0 1]", "hard_axis": "b", "direction_is_clear_of_the_known_error": false, "spin_magnetisation_T": 0.29, "orbital_moments_μB": {"spins along [−0.03 0 1]": {"Cr": -0.027}, "spins along [1 0 0.58]": {"Cr": -0.027}}}, "structure": {"cell": {"a": 10.038, "b": 9.206, "c": 5.484, "beta": 105.75}, "sites": [["Al", "8f", 0.215, 0.0963, 0.3079], ["Cr", "4e", 0, 0.4141, 0.25], ["Ac", "4e", 0, 0.8128, 0.25], ["O", "8f", 0.1033, 0.42, 0.6215], ["O", "8f", 0.1358, 0.2637, 0.2043], ["O", "8f", 0.1477, 0.0156, 0.538]], "relaxed_in": "r²SCAN+U (U = 1 eV on Cr)", "starting_structure": "a calculated one from the Alexandria database"}, "ground_state": {"method": "r²SCAN+U", "program": "dft", "energy_above_hull_meV_per_atom": 44, "magnetic_order": "ferromagnetic", "kind_of_order_is_decided_in_this_method": false}, "notes_on_the_results": {"notes": ["Spin–orbit coupling is added to the collinear state by second variation. In r²SCAN the spin moments within atomic spheres are Cr 2.45 μB. This calculation leaves out the U, so its moments and gap differ from the ground state's. Without spin–orbit coupling, and on a rough k-mesh, the gap is about 2.9 eV.", "The easiest direction comes out as [−0.03 0 1]. Spins along [1 0 0.58] cost 0.041 meV per magnetic atom more, and along b, the hardest, 0.046. The barrier between the first two is K = 0.053 MJ/m³. K is less than semilocal functionals usually miss by in an insulator, so which direction is easier isn't settled.", "In meV per magnetic atom, the energy along [1 0 0.58] less that along [−0.03 0 1] is made of +0.0077 from spin–orbit coupling in second variation and +0.0328 from the dipolar fields between the atoms (without a sample's shape). Half the change in each element's spin–orbit energy is Al +0.0007, Cr −0.0016, Ac +0.0082, O +0.0001. That splits what two elements cause together equally between them, and would add up to the first part if second order were exact.", "Orbital moments are means over a site's atoms, projected on orthogonalised (Löwdin) atomic orbitals, in second variation, and positive where parallel to the atom's spin.", "The anisotropy field 2|K|/M would be 0.47 T and the hardness 0.90, but no field, magnetic hardness or energy product is given as a value, since K's sign isn't settled.", "The dipolar part is summed over the spin density of the run without spin–orbit coupling. It leaves out each atom's field on itself, taking an atom to be all the points that lie nearest to it. With touching spheres as the atoms, it would be +0.0308 meV per magnetic atom, in place of +0.0328.", "In its projected form, r²SCAN sees the spin density only along the direction that is being tested, so a tilt of the spins away from that direction has no exchange field.", "The finest k-mesh has 360 points, with a smearing of 0.05 eV. The directions are compared by their free energies at that smearing. The PAW data and the cutoff, of 594 eV, are the defaults of the DFT code.", "The remaining notes are on the crystal's structure and ground state.", "The magnetic order is undecided, since the lowest states are too close to rank with confidence.", "The gap depends on the order: in r²SCAN+U and on the same k-points, another state, with opposed spins and no net moment, has a gap that is 0.08 eV wider."]}, "run_times": {"this_property": ["r²SCAN single point (20 atoms, 45 k-points, spin-polarised): 30 s on 4 vCPUs (Intel Xeon).", "NumPy and SciPy, dipolar sum over the spin density: 16 s on 4 vCPUs (Intel Xeon).", "r²SCAN single point with force-theorem magnetic anisotropy, continued from the converged state (20 atoms, 45 k-points, 360-point k-mesh for the non-self-consistent bands, spin-polarised): 3.8 min on 4 vCPUs (Intel Xeon).", "Together these used 18 vCPU-minutes."]}}